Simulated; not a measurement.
{"material": "RuB₂ on AlGaN₂(0001)", "family": "contacts to nitride semiconductors", "design": {"semiconductor": "AlGaN2", "face": "(0001)", "contact": "RuB2"}, "name": "RuB₂ on AlGaN₂(0001)", "semiconductor": "AlGaN2", "semiconductor_face": "(0001)", "contact": "RuB2", "contact_structure": "relaxed from COD 1510818", "contact_space_group": "Pmmn", "spin": "none, so any magnetic order is left out", "terminating_element": null, "segregated_element": null, "method": "Periodic cells of alternating semiconductor and contact, each with two interfaces and its own orientation of the contact, which takes the strain. The learned potential PET-MAD chose each cell's endings and arrangement. Our DFT code then relaxed all but the semiconductor's middle in r²SCAN (PAW, 480 eV). A barrier joins r²SCAN's Fermi level to the bulk's HSE06 band edges through the electrostatic potential in that middle, with spin–orbit coupling in the valence edge. It is the named face's, and the interface energy is the mean of that face's and the opposite one's. The interface energy is against the bulk semiconductor and the strained contact, whose strain energy is the learned potential's, at the chemical potentials given, which are in the middle of any range that is left free, and against the pure element for any added atoms. That with no reservoir has each cell at the potentials that favour it least, of those that the two crystals allow with the difference between the two mixed elements held as given. A relaxation has settled once its forces are under 0.12 eV/Å and the next step promises under 0.03 eV, or once they are under 0.35 eV/Å and two steps have gained under 0.03 eV.", "check_against_measurements": {"summary": "This method failed its comparison with measurements on such contacts. Against published electron barriers of 13 contacts on GaN and AlN, it was 1.16 eV off (root mean square), though studies of n-type and p-type layers differ by more than that among themselves. Within one study, the difference between two contacts was 1.00 eV off, which is worse than the 0.42 eV of predicting none. AlGaN₂, BN, most compounds and interface energies are unchecked. That comparison came before the search was made to favour stoichiometric faces, and a rerun of most of its cases was still worse than predicting none. The calculated gaps of GaN and AlN are 3.15 and 5.61 eV, against a measured 3.43 (Liu et al., MRS Proceedings) and 6.02 (Physical Review B 82, 075208, 2010). So these values are this method's, and aren't known to be a real contact's.", "properties": {}}, "notes": ["across this face the ordered alloy is a stack of pure planes, and each face is tried with only three of its four endings, so which parent compound's layer the contact meets, and a surplus of up to a plane, needn't be a preference", "on this polar face the barrier is rough, as the potential's slope in the semiconductor's middle is followed in a straight line to the face", "every interface is clean and at 0 K; the search lets the outer 3 to 4 Å of each crystal mix, which for a reactive metal can take up most or all of the contact, as that may be only 11 Å thick", "the search is short and can miss the lowest arrangement, and the barriers have no image lowering or band bending", "the k-mesh is shifted to leave out the zone's centre, so states at a band's very edge aren't sampled; a negative barrier means that the Fermi level lies in the band, and its size is rough", "VASP supplied the band edges' small steps from the k-mesh to the true extrema, and the spin–orbit shift", "the two mixed elements' chemical potentials differ as the energies of formation of AlN and GaN do, or as nearly as the contact allows", "in choosing the cells, any more or less N than a stoichiometric face has was priced at whichever end of the semiconductor's range of chemical potentials favours it least", "AlGaN₂ is an ordered crystal, which stands for the alloy with equal parts", "the search could add or remove outer atoms, so the element that meets the contact needn't be the one that usually ends this face"], "caution": "Some of these results are doubtful; see the notes after them.", "electron_barrier_eV": 1.69, "hole_barrier_eV": 2.5, "hse06_band_gap_eV": 4.18, "interface_energy_J_per_m2": 1.61, "interface_energy_with_no_reservoir_J_per_m2": 2.04, "values_are": "means over the cells", "cells_without_a_result": 0, "barrier_standard_error_eV": 0.19, "barrier_standard_error_is": "from the 0.27 eV by which such a contact's cells usually scatter", "chemical_potentials_against_the_elements_eV": {"Al": -2.6, "Ga": -0.65, "N": -0.65, "Ru": -0.47, "B": -0.23}, "cells": [{"contact_face": "(001)", "contact_strains_percent": [1.6, -5.0], "area_angstrom2": 25.7, "formula": "Al12B22Ga12N27Ru12", "electron_barrier_eV": 1.64, "hole_barrier_eV": 2.54, "interface_energy_J_per_m2": 1.14, "rough_electron_barrier_at_the_opposite_face_eV": 0.98, "k_mesh": [6, 6, 1], "largest_force_eV_per_angstrom": 0.036, "relaxation_settled": true, "thickest_mixed_layer_angstrom": 0.0, "contact_atoms": 34, "contact_atoms_over_3.6_angstrom_from_the_semiconductors": 20, "structure_from_the_learned_potential": {"lattice_angstrom": [[0.0, 5.448, 0.0], [-4.718, -2.724, 0.0], [-1.634, -0.033, 33.626]], "species": ["B", "B", "B", "B", "Ru", "Ru", "Ru", "Ru", "B", "B", "N", "N", "N", "Ga", "Ga", "Ga", "N", "N", "N", "Al", "Al", "Al", "N", "N", "N", "Ga", "Ga", "Ga", "N", "N", "N", "Al", "Al", "Al", "N", "N", "N", "Ga", "Ga", "Ga", "N", "N", "N", "Al", "Al", "Al", "N", "N", "N", "Ga", "Ga", "Ga", "N", "N", "N", "Al", "Al", "Al", "N", "N", "N", "B", "B", "B", "B", "Ru", "Ru", "Ru", "Ru", "B", "B", "B", "B", "B", "B", "B", "B", "Ru", "Ru", "Ru", "Ru", "B", "B", "B", "B"], "cartesian_positions_angstrom": [[-0.7, 3.992, -14.713], [-1.611, 0.123, -14.711], [-3.098, 2.608, -14.713], [-4.01, -1.262, -14.709], [-1.207, 2.103, -13.901], [-3.5, 0.625, -13.9], [-1.079, -0.625, -12.814], [-3.633, 3.349, -12.813], [-2.99, -0.278, -11.885], [-1.731, 2.994, -11.888], [-0.0, 5.445, -10.634], [-1.575, 2.722, -10.481], [-3.147, -0.003, -10.479], [-0.012, 1.759, -9.878], [-3.199, 1.833, -9.878], [-1.514, 4.572, -9.809], [-0.001, 1.811, -7.925], [-3.15, 1.816, -7.925], [-1.566, -0.906, -7.889], [-3.152, 0.003, -7.315], [-1.573, 2.716, -7.314], [-4.711, 2.728, -7.296], [-3.148, 0.001, -5.44], [0.001, 0.002, -5.427], [-1.574, 2.723, -5.439], [-4.719, -0.905, -4.749], [-1.575, 4.54, -4.753], [-3.144, 1.816, -4.749], [-4.718, -0.908, -2.798], [-1.573, 4.54, -2.798], [-3.145, 1.816, -2.798], [-3.145, 0.0, -2.226], [0.0, 0.0, -2.226], [-1.573, 2.724, -2.226], [-3.145, 0.0, -0.334], [0.0, 0.0, -0.334], [-1.573, 2.724, -0.334], [-4.718, -0.908, 0.334], [-1.573, 4.54, 0.334], [-3.145, 1.816, 0.334], [-4.718, -0.908, 2.3], [-1.573, 4.54, 2.3], [-3.145, 1.816, 2.3], [-3.145, 0.0, 2.872], [0.0, 0.0, 2.872], [-1.573, 2.724, 2.872], [-3.143, 0.012, 4.774], [0.01, -0.001, 4.774], [-1.588, 2.717, 4.776], [-4.717, -0.901, 5.403], [-1.567, 4.54, 5.403], [-3.154, 1.813, 5.459], [-1.549, 4.528, 7.356], [-4.718, -0.881, 7.356], [-3.166, 1.805, 7.506], [-1.561, 2.732, 7.906], [-3.118, -0.062, 7.957], [-0.04, 0.057, 7.959], [-2.93, -0.529, 9.778], [-0.351, 0.453, 9.779], [-1.591, 2.713, 9.878], [-2.292, 3.849, 10.476], [-0.957, 1.539, 10.48], [-3.379, 0.269, 10.813], [-4.605, 2.388, 10.813], [-2.766, 2.039, 11.752], [-0.485, 3.354, 11.759], [-0.445, 0.644, 12.931], [-2.812, -0.703, 12.931], [-3.259, 2.796, 13.709], [-2.358, 1.233, 13.711], [-0.897, 4.157, 13.715], [-4.712, -0.129, 13.715], [-4.709, 2.582, 14.846], [-2.346, 3.942, 14.846], [-3.265, 0.086, 14.847], [-0.91, 1.45, 14.847], [-2.81, 2.016, 15.707], [-0.447, 3.373, 15.708], [-2.808, -0.708, 16.918], [-0.455, 0.65, 16.918], [-3.273, 2.817, 17.784], [-0.904, 4.161, 17.781], [-2.356, 1.227, 17.782], [-4.704, -0.153, 17.786]]}, "structure_relaxed_in_r2scan": {"lattice_angstrom": [[0.0, 5.448, 0.0], [-4.718, -2.724, 0.0], [-1.642, -0.04, 33.647]], "species": ["B", "B", "B", "B", "Ru", "Ru", "Ru", "Ru", "B", "B", "N", "N", "N", "Ga", "Ga", "Ga", "N", "N", "N", "Al", "Al", "Al", "N", "N", "N", "Ga", "Ga", "Ga", "N", "N", "N", "Al", "Al", "Al", "N", "N", "N", "Ga", "Ga", "Ga", "N", "N", "N", "Al", "Al", "Al", "N", "N", "N", "Ga", "Ga", "Ga", "N", "N", "N", "Al", "Al", "Al", "N", "N", "N", "B", "B", "B", "B", "Ru", "Ru", "Ru", "Ru", "B", "B", "B", "B", "B", "B", "B", "B", "Ru", "Ru", "Ru", "Ru", "B", "B", "B", "B"], "cartesian_positions_angstrom": [[-0.668, 4.013, -14.693], [-1.575, 0.139, -14.694], [-3.078, 2.62, -14.7], [-3.987, -1.25, -14.699], [-1.187, 2.128, -13.863], [-3.467, 0.633, -13.863], [-1.037, -0.601, -12.798], [-3.62, 3.36, -12.813], [-2.983, -0.222, -11.902], [-1.693, 2.972, -11.902], [-0.007, 5.444, -10.582], [-1.584, 2.73, -10.468], [-3.144, -0.012, -10.468], [-0.02, 1.762, -9.883], [-3.202, 1.826, -9.882], [-1.523, 4.569, -9.813], [-0.005, 1.813, -7.905], [-3.151, 1.813, -7.904], [-1.571, -0.908, -7.869], [-3.154, 0.001, -7.317], [-1.576, 2.715, -7.317], [-4.714, 2.726, -7.307], [-3.149, -0.001, -5.425], [0.001, 0.0, -5.419], [-1.575, 2.721, -5.425], [-4.72, -0.908, -4.756], [-1.575, 4.538, -4.76], [-3.146, 1.814, -4.756], [-4.718, -0.908, -2.798], [-1.573, 4.54, -2.798], [-3.145, 1.816, -2.798], [-3.145, 0.0, -2.226], [0.0, 0.0, -2.226], [-1.573, 2.724, -2.226], [-3.145, 0.0, -0.334], [0.0, 0.0, -0.334], [-1.573, 2.724, -0.334], [-4.718, -0.908, 0.334], [-1.573, 4.54, 0.334], [-3.145, 1.816, 0.334], [-4.718, -0.908, 2.3], [-1.573, 4.54, 2.3], [-3.145, 1.816, 2.3], [-3.145, 0.0, 2.872], [0.0, 0.0, 2.872], [-1.573, 2.724, 2.872], [-3.143, 0.008, 4.762], [0.008, -0.002, 4.762], [-1.589, 2.715, 4.763], [-4.719, -0.902, 5.411], [-1.568, 4.537, 5.411], [-3.156, 1.81, 5.466], [-1.555, 4.526, 7.347], [-4.722, -0.886, 7.347], [-3.169, 1.802, 7.48], [-1.567, 2.728, 7.93], [-3.123, -0.063, 7.979], [-0.043, 0.051, 7.979], [-2.922, -0.497, 9.78], [-0.32, 0.441, 9.78], [-1.569, 2.726, 9.863], [-2.277, 3.875, 10.488], [-0.936, 1.535, 10.489], [-3.328, 0.211, 10.909], [-4.62, 2.465, 10.91], [-2.735, 2.046, 11.774], [-0.476, 3.364, 11.788], [-0.421, 0.638, 12.933], [-2.8, -0.681, 12.933], [-3.238, 2.809, 13.75], [-2.334, 1.243, 13.751], [-0.886, 4.163, 13.757], [-4.7, -0.128, 13.756], [-4.693, 2.593, 14.882], [-2.331, 3.954, 14.884], [-3.246, 0.088, 14.882], [-0.888, 1.452, 14.884], [-2.792, 2.025, 15.738], [-0.43, 3.379, 15.742], [-2.786, -0.701, 16.952], [-0.433, 0.66, 16.952], [-3.253, 2.824, 17.82], [-0.883, 4.164, 17.821], [-2.339, 1.241, 17.82], [-4.683, -0.142, 17.821]]}}, {"contact_face": "(011)", "contact_strains_percent": [2.2, -5.0], "area_angstrom2": 34.3, "formula": "Al16B30Ga20N36Ru16", "electron_barrier_eV": 1.74, "hole_barrier_eV": 2.45, "interface_energy_J_per_m2": 2.08, "rough_electron_barrier_at_the_opposite_face_eV": 0.99, "k_mesh": [6, 4, 1], "largest_force_eV_per_angstrom": 0.209, "relaxation_settled": true, "thickest_mixed_layer_angstrom": 0.0, "contact_atoms": 46, "contact_atoms_over_3.6_angstrom_from_the_semiconductors": 28, "structure_from_the_learned_potential": {"lattice_angstrom": [[0.0, 5.448, 0.0], [-6.291, 0.0, 0.0], [-0.372, -1.578, 35.203]], "species": ["B", "B", "B", "B", "B", "Ru", "B", "Ru", "Ru", "Ru", "B", "B", "B", "N", "N", "N", "N", "Ga", "Ga", "Ga", "Ga", "N", "N", "N", "N", "Al", "Al", "Al", "Al", "N", "N", "N", "N", "Ga", "Ga", "Ga", "Ga", "N", "N", "N", "N", "Al", "Al", "Al", "Al", "N", "N", "N", "N", "Ga", "Ga", "Ga", "Ga", "N", "N", "N", "N", "Al", "Al", "Al", "Al", "N", "N", "N", "N", "Ga", "Ga", "Ga", "Ga", "Al", "N", "N", "N", "N", "Al", "Al", "Al", "N", "Ga", "N", "N", "Ga", "N", "Ga", "Ga", "B", "B", "B", "Ru", "Ru", "Ru", "Ru", "B", "B", "B", "B", "B", "B", "B", "B", "Ru", "Ru", "Ru", "Ru", "B", "B", "B", "B", "B", "B", "B", "B", "Ru", "Ru", "Ru", "Ru", "B", "B"], "cartesian_positions_angstrom": [[-3.875, 3.117, -14.785], [-3.895, 0.389, -14.734], [-2.704, 4.511, -14.287], [-2.674, 1.695, -14.249], [-5.246, 3.142, -13.551], [-0.671, 4.375, -13.399], [-5.214, 0.289, -13.353], [-0.527, 1.687, -13.334], [-3.209, 3.122, -12.851], [-3.251, 0.375, -12.721], [-4.858, 2.034, -12.175], [-0.262, 0.185, -11.878], [-1.235, 2.908, -11.844], [-4.716, 2.606, -10.684], [-3.149, 0.007, -10.559], [-0.032, 0.047, -10.465], [-1.517, 2.786, -10.437], [-4.701, 4.499, -9.998], [-3.143, 1.778, -9.87], [-1.633, 4.602, -9.804], [-6.244, 1.836, -9.762], [-4.726, 4.517, -7.992], [-3.143, 1.825, -7.927], [-1.578, 4.547, -7.882], [-6.28, 1.818, -7.862], [-3.166, 5.447, -7.327], [-6.279, 5.43, -7.311], [-4.705, 2.737, -7.302], [-1.578, 2.728, -7.294], [-3.156, 5.45, -5.447], [-4.714, 2.731, -5.432], [0.005, -0.005, -5.437], [-1.576, 2.722, -5.426], [-4.718, 4.542, -4.743], [-6.288, 1.815, -4.753], [-1.577, 4.544, -4.755], [-3.147, 1.814, -4.748], [-4.718, 4.54, -2.798], [-6.291, 1.816, -2.798], [-1.573, 4.54, -2.798], [-3.145, 1.816, -2.798], [-3.145, 5.448, -2.226], [-4.718, 2.724, -2.226], [0.0, 0.0, -2.226], [-1.573, 2.724, -2.226], [-3.145, 5.448, -0.334], [-4.718, 2.724, -0.334], [0.0, 0.0, -0.334], [-1.573, 2.724, -0.334], [-4.718, 4.54, 0.334], [-6.291, 1.816, 0.334], [-1.573, 4.54, 0.334], [-3.145, 1.816, 0.334], [-4.718, 4.54, 2.3], [-6.291, 1.816, 2.3], [-1.573, 4.54, 2.3], [-3.145, 1.816, 2.3], [-3.145, 5.448, 2.872], [-4.718, 2.724, 2.872], [0.0, 0.0, 2.872], [-1.573, 2.724, 2.872], [-3.155, 5.452, 4.774], [-4.716, 2.728, 4.763], [0.005, -0.0, 4.772], [-1.575, 2.719, 4.784], [-4.719, 4.531, 5.429], [-6.276, 1.816, 5.418], [-1.576, 4.55, 5.408], [-3.16, 1.818, 5.431], [-4.728, 2.738, 8.023], [-6.258, 1.817, 7.391], [-1.578, 4.558, 7.373], [-4.72, 4.519, 7.411], [-3.171, 1.82, 7.425], [-1.556, 2.727, 7.867], [-3.16, 5.438, 7.948], [-6.285, 5.446, 7.941], [-1.523, 2.723, 9.716], [-2.982, 1.785, 10.469], [-6.295, -0.016, 9.817], [-3.172, 5.427, 9.86], [-1.569, 4.481, 10.473], [-4.744, 2.729, 10.061], [-0.123, 1.725, 10.588], [-4.77, 4.832, 10.809], [-4.636, 2.8, 11.598], [-1.126, 1.528, 12.567], [-1.116, 4.233, 12.575], [-2.708, 0.147, 12.804], [-2.771, 2.872, 12.826], [-5.36, 4.22, 13.263], [-5.398, 1.551, 13.205], [-0.689, 0.153, 13.602], [-0.739, 2.89, 13.636], [-3.337, 4.247, 14.334], [-3.358, 1.516, 14.32], [-2.135, 0.163, 14.828], [-2.134, 2.883, 14.866], [-4.711, 1.509, 15.446], [-4.707, 4.244, 15.459], [-6.369, 0.144, 15.784], [-6.354, 2.874, 15.789], [-2.723, 1.519, 16.411], [-2.722, 4.251, 16.415], [-4.386, 0.161, 16.688], [-4.382, 2.878, 16.684], [-0.63, 1.508, 17.373], [-0.625, 4.238, 17.374], [-5.755, 0.147, 17.868], [-5.753, 2.87, 17.867], [-2.015, 1.512, 18.556], [-2.01, 4.254, 18.547], [-3.693, 0.168, 18.849], [-3.687, 2.898, 18.835], [-6.31, 1.506, 19.449], [-6.285, 4.223, 19.449], [-1.68, 0.14, 19.779], [-1.684, 2.902, 19.742]]}, "structure_relaxed_in_r2scan": {"lattice_angstrom": [[0.0, 5.448, 0.0], [-6.291, 0.0, 0.0], [-0.377, -1.6, 35.21]], "species": ["B", "B", "B", "B", "B", "Ru", "B", "Ru", "Ru", "Ru", "B", "B", "B", "N", "N", "N", "N", "Ga", "Ga", "Ga", "Ga", "N", "N", "N", "N", "Al", "Al", "Al", "Al", "N", "N", "N", "N", "Ga", "Ga", "Ga", "Ga", "N", "N", "N", "N", "Al", "Al", "Al", "Al", "N", "N", "N", "N", "Ga", "Ga", "Ga", "Ga", "N", "N", "N", "N", "Al", "Al", "Al", "Al", "N", "N", "N", "N", "Ga", "Ga", "Ga", "Ga", "Al", "N", "N", "N", "N", "Al", "Al", "Al", "N", "Ga", "N", "N", "Ga", "N", "Ga", "Ga", "B", "B", "B", "Ru", "Ru", "Ru", "Ru", "B", "B", "B", "B", "B", "B", "B", "B", "Ru", "Ru", "Ru", "Ru", "B", "B", "B", "B", "B", "B", "B", "B", "Ru", "Ru", "Ru", "Ru", "B", "B"], "cartesian_positions_angstrom": [[-3.92, 3.121, -14.754], [-3.951, 0.395, -14.7], [-2.737, 4.51, -14.31], [-2.697, 1.707, -14.24], [-5.285, 3.182, -13.487], [-0.703, 4.401, -13.421], [-5.242, 0.29, -13.264], [-0.555, 1.703, -13.326], [-3.184, 3.155, -12.828], [-3.241, 0.362, -12.726], [-4.837, 2.014, -12.196], [-0.274, 0.165, -11.884], [-1.276, 2.941, -11.864], [-4.72, 2.59, -10.666], [-3.16, -0.012, -10.519], [-0.048, 0.044, -10.447], [-1.506, 2.784, -10.421], [-4.723, 4.487, -10.01], [-3.134, 1.773, -9.891], [-1.633, 4.591, -9.796], [-6.25, 1.831, -9.766], [-4.73, 4.518, -7.965], [-3.141, 1.824, -7.911], [-1.578, 4.545, -7.856], [-6.279, 1.817, -7.845], [-3.168, 5.447, -7.339], [-6.28, 5.431, -7.314], [-4.703, 2.736, -7.311], [-1.577, 2.726, -7.3], [-3.156, 5.45, -5.437], [-4.712, 2.729, -5.421], [0.005, -0.004, -5.422], [-1.574, 2.722, -5.414], [-4.717, 4.541, -4.752], [-6.287, 1.816, -4.76], [-1.578, 4.544, -4.764], [-3.146, 1.813, -4.756], [-4.718, 4.54, -2.798], [-6.291, 1.816, -2.798], [-1.573, 4.54, -2.798], [-3.145, 1.816, -2.798], [-3.145, 5.448, -2.226], [-4.718, 2.724, -2.226], [0.0, 0.0, -2.226], [-1.573, 2.724, -2.226], [-3.145, 5.448, -0.334], [-4.718, 2.724, -0.334], [0.0, 0.0, -0.334], [-1.573, 2.724, -0.334], [-4.718, 4.54, 0.334], [-6.291, 1.816, 0.334], [-1.573, 4.54, 0.334], [-3.145, 1.816, 0.334], [-4.718, 4.54, 2.3], [-6.291, 1.816, 2.3], [-1.573, 4.54, 2.3], [-3.145, 1.816, 2.3], [-3.145, 5.448, 2.872], [-4.718, 2.724, 2.872], [0.0, 0.0, 2.872], [-1.573, 2.724, 2.872], [-3.147, 5.457, 4.763], [-4.706, 2.73, 4.751], [0.014, 0.003, 4.76], [-1.565, 2.724, 4.773], [-4.71, 4.532, 5.438], [-6.263, 1.82, 5.426], [-1.567, 4.556, 5.415], [-3.151, 1.822, 5.441], [-4.707, 2.747, 8.063], [-6.237, 1.823, 7.378], [-1.562, 4.568, 7.362], [-4.704, 4.524, 7.396], [-3.151, 1.83, 7.409], [-1.535, 2.735, 7.874], [-3.149, 5.449, 7.966], [-6.263, 5.451, 7.956], [-1.482, 2.739, 9.707], [-2.919, 1.787, 10.505], [-6.272, -0.009, 9.815], [-3.162, 5.444, 9.849], [-1.554, 4.496, 10.49], [-4.72, 2.722, 10.039], [-0.1, 1.734, 10.586], [-4.756, 4.929, 10.916], [-4.608, 2.785, 11.552], [-1.17, 1.492, 12.565], [-1.178, 4.21, 12.557], [-2.746, 0.106, 12.837], [-2.829, 2.818, 12.84], [-5.433, 4.208, 13.417], [-5.426, 1.521, 13.124], [-0.733, 0.122, 13.598], [-0.768, 2.868, 13.612], [-3.357, 4.209, 14.362], [-3.426, 1.466, 14.326], [-2.196, 0.134, 14.837], [-2.19, 2.856, 14.874], [-4.768, 1.502, 15.437], [-4.742, 4.226, 15.498], [-6.423, 0.136, 15.786], [-6.426, 2.876, 15.801], [-2.736, 1.485, 16.42], [-2.742, 4.217, 16.443], [-4.421, 0.146, 16.701], [-4.422, 2.848, 16.687], [-0.672, 1.495, 17.405], [-0.671, 4.231, 17.397], [-5.791, 0.145, 17.883], [-5.793, 2.854, 17.878], [-2.067, 1.492, 18.584], [-2.063, 4.242, 18.58], [-3.747, 0.147, 18.873], [-3.736, 2.877, 18.839], [-6.35, 1.51, 19.483], [-6.324, 4.212, 19.47], [-1.729, 0.128, 19.793], [-1.747, 2.881, 19.735]]}}], "notes_on_the_results": {"notes": ["in cell 1 the two interfaces together hold much more N than the semiconductor's formula gives, as the search could add and remove atoms; a real contact with less N to draw on could have another barrier", "the search could add or remove atoms at the chemical potentials given, as if from a reservoir, and the interface energy includes what that gained; had the two crystals been their only source, with pure elements left over or the alloy's proportions shifted, the same cells would give 2.04 J/m², or less if those elements reacted in turn"]}, "run_times": ["structure search with the learned potential PET-MAD, 3 runs (85 to 163 atoms): 444 to 602 s each on 16 vCPUs (AMD EPYC, Intel Xeon).", "r²SCAN relaxation in our DFT code, 2 runs (85 to 118 atoms): 140 to 219 s each on 16 vCPUs (AMD EPYC).", "r²SCAN single point in our DFT code (85 atoms): 180 s on 16 vCPUs (AMD EPYC).", "r²SCAN single point in our DFT code (118 atoms): 101 s on 16 vCPUs (AMD EPYC)."]}